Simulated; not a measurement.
{"reaction": "AsMe2(NH2) → AsMe2 + NH2", "what": "Loss of NH2 from aminodimethylarsine as a radical, in the gas", "ligands": {"Me": "methyl", "NH2": "amido"}, "about": "Each species is calculated as one uncharged molecule in vacuum, in its lowest form found, whatever its form in a real solid, liquid or vapour. Molecules are chosen to fill series, and some have never been made.", "series": ["Loss of NH2 from MMe2(NH2) as a radical, in the gas", "Loss of X from AsMe2X as a radical, in the gas", "Loss of NH2 from As(NH2)Z2 as a radical, in the gas"], "method": {"program": "The DFT code, in Gaussian basis sets, with all electrons and scalar relativity (X2C).", "structures": "Shapes, conformers and spins were searched with the learned potential OrbMol-v2. The lowest few of each spin were then relaxed in PBE0-D3(BJ), which also gave the harmonic vibrations. That used x2c-TZVPPall on C and H, and the energies' basis on other atoms.", "energies": "Single points on those structures, each with a search for lower electronic states, in x2c-TZVPPall (quadruple zeta from K on) with added diffuse functions, and with no counterpoise correction. Open shells are unrestricted, and so is a singlet where that lowers it. Each species has the spin that is lowest in ωB97M-V, which is the main method. ωB97M(2) is a double hybrid.", "CCSD(T)": "On restricted Hartree–Fock orbitals, in x2c-TZVPPall, plus MP2's change on going to x2c-QZVPPall with added diffuse functions. Hf to Hg instead have cc-pwCVTZ-PP and cc-pwCVQZ-PP, with core potentials. The valence is correlated, with any shells just under it, and the rest is frozen. It isn't extrapolated to a complete basis.", "thermal_terms": "An ideal gas at 1 bar, of rigid rotors with PBE0-D3(BJ)'s unscaled harmonic vibrations. The entropy of modes under about 100 cm⁻¹ is damped by Grimme's formula. Only one conformer counts, so entropies and free energies of floppy molecules are rough. All the methods share these terms, and the spin–orbit shift.", "charges_and_bond_orders": "Intrinsic charges and spin populations come from the DFT code's own form of intrinsic atomic orbitals, and bond orders are Wiberg–Mayer indices in similar orbitals.", "spin_orbit_coupling": "Only degenerate radicals' first-order lowering is counted, from their PBE0 orbitals, or for a free atom from the DFT code's built-in PBE atom."}, "check_against_measurements": "This reaction counts as unchecked, as the check had too few cases like it. On 36 measured main-group bond enthalpies (nearly all to H, halogens or alkyls, and none of them to Ga or In), ωB97M-V is off by a mean of 10 kJ/mol (3.1%), and passes the marks that were set beforehand.", "check_of_the_search": "Of 139 random reactions that were searched again, with 2.5 times the effort and other random starts, 0 of 263 species and 2 of 32 saddles came out over 4 kJ/mol lower. The largest fall in a barrier was 41 kJ/mol (13%). The reaction enthalpies moved by a mean of 0.1 kJ/mol (0.04%). That leaves out 1 whose repeat hadn't ended.", "products_less_reactants": {"enthalpy_at_298_K_kJ_per_mol": {"ωB97M-V": 288.6, "PBE0-D3(BJ)": 281.5, "r²SCAN-D4": 270.2, "ωB97M(2)": 297.2, "CCSD(T)": 286.4}, "agreement": "The 5 values agree on its sign. They span 27 kJ/mol, or 9% of ωB97M-V's.", "its_parts_kJ_per_mol": {"ωB97M-V electronic energy": 304.3, "spin–orbit shift": 0.0, "PBE0-D3(BJ) zero-point energy": -21.0, "heating to 298 K": 5.4}, "PBE0-D3(BJ)_entropy_at_298_K_J_per_mol_K": 157, "ωB97M-V_Gibbs_energy_at_1_bar_kJ_per_mol": {"298 K": 242, "500 K": 210, "700 K": 180}, "D3(BJ)_dispersion's_part_of_PBE0's_value_kJ_per_mol": 6.8}, "the_broken_bond_in_PBE0-D3(BJ)": {"ligand": "NH2", "distances_Å": {"As–N": 1.856}, "bond_order": 0.93, "relaxed_force_constant_N_per_m": 279, "ligand's_intrinsic_charge_e": -0.31, "ligand's_Bader_charge_e": -0.5, "electronic_energy_to_part_the_unrelaxed_fragments_kJ_per_mol": 299, "their_relaxation_afterwards_kJ_per_mol": {"the rest": -1, "the ligand": -2}}, "ceilings_on_the_rate": {"method": "A rough ceiling, as no path was searched: the equilibrium constant, times the rate at which the two products would rejoin if every collision of hard spheres 5 Å across did so, and at most kT/h. A barrier to rejoining, a change of spin or the need to line up makes the real rate lower, perhaps by powers of ten. It's the forward rate alone, in the high-pressure limit, so a small molecule at a reactor's pressure can be far slower, and a surface far faster. The rates aren't checked against measurements, and an error of 10 kJ/mol changes one 8-fold at 300 °C. The methods share their entropies, whose error can be tenfold too, and isn't in the spread.", "200 °C": {"log10_of_the_rate_per_s": {"ωB97M-V": -13.7, "PBE0-D3(BJ)": -12.9, "r²SCAN-D4": -11.6, "ωB97M(2)": -14.6, "CCSD(T)": -13.4}, "spread_across_methods_in_powers_of_ten": 3.0, "in_ωB97M-V": {"set_by": "the products' parting", "ΔH_kJ_per_mol": 288, "log10_of_the_prefactor_of_exp(−ΔH/RT)_per_s": 18.1}}, "300 °C": {"log10_of_the_rate_per_s": {"ωB97M-V": -8.2, "PBE0-D3(BJ)": -7.5, "r²SCAN-D4": -6.5, "ωB97M(2)": -9.0, "CCSD(T)": -8.0}, "spread_across_methods_in_powers_of_ten": 2.5, "in_ωB97M-V": {"set_by": "the products' parting", "ΔH_kJ_per_mol": 287, "log10_of_the_prefactor_of_exp(−ΔH/RT)_per_s": 18.0}}, "400 °C": {"log10_of_the_rate_per_s": {"ωB97M-V": -4.3, "PBE0-D3(BJ)": -3.8, "r²SCAN-D4": -2.9, "ωB97M(2)": -5.0, "CCSD(T)": -4.2}, "spread_across_methods_in_powers_of_ten": 2.1, "in_ωB97M-V": {"set_by": "the products' parting", "ΔH_kJ_per_mol": 287, "log10_of_the_prefactor_of_exp(−ΔH/RT)_per_s": 17.9}}}, "species": [{"species": "AsMe2(NH2)", "name": "aminodimethylarsine", "formula": "C2H8AsN", "spin": "singlet", "starts_relaxed": {"by the learned potential": 24, "by DFT, until clearly higher": 1}, "in_PBE0-D3(BJ)": {"bonds_to_the_centre": [{"ligand": "Me", "count": 1, "distances_Å": {"As–C": 1.967}, "bond_order": 0.94, "relaxed_force_constant_N_per_m": 237, "ligand's_intrinsic_charge_e": -0.21}, {"ligand": "Me", "count": 1, "distances_Å": {"As–C": 1.955}, "bond_order": 0.96, "relaxed_force_constant_N_per_m": 252, "ligand's_intrinsic_charge_e": -0.19}, {"ligand": "NH2", "count": 1, "distances_Å": {"As–N": 1.856}, "bond_order": 0.93, "relaxed_force_constant_N_per_m": 279, "ligand's_intrinsic_charge_e": -0.31}], "angles_degrees": {"C–As–C": [96], "C–As–N": [96, 101]}, "centre's_charge_e": {"intrinsic": 0.71, "Bader": 1.11}, "dipole_moment_D": 1.44, "highest_filled_level_eV": -6.79, "orbital_gap_eV": 6.55, "zero_point_energy_kJ_per_mol": 262.0, "entropy_at_298_K_J_per_mol_K": 346, "strongest_harmonic_infrared_bands_[cm⁻¹,km/mol]": [[582, 139], [596, 32], [699, 27], [3048, 25], [3143, 23]], "atoms_Å": "As 0.000 0.000 0.000; C -0.951 -0.008 1.721; H -2.032 0.019 1.568; H -0.652 0.868 2.300; H -0.685 -0.904 2.282; C -0.963 1.523 -0.759; H -2.041 1.372 -0.685; H -0.688 2.430 -0.221; H -0.684 1.629 -1.807; N -0.932 -1.305 -0.934; H -1.896 -1.407 -0.640; H -0.478 -2.205 -0.858"}}, {"species": "AsMe2", "name": "dimethylarsenic", "formula": "C2H6As", "spin": "doublet", "⟨S²⟩_in_ωB97M-V": 0.753, "starts_relaxed": {"by the learned potential": 16, "by DFT, until clearly higher": 1}, "in_PBE0-D3(BJ)": {"bonds_to_the_centre": [{"ligand": "Me", "count": 2, "distances_Å": {"As–C": 1.963}, "bond_order": 1.01, "relaxed_force_constant_N_per_m": 243, "ligand's_intrinsic_charge_e": -0.17}], "angles_degrees": {"C–As–C": [96]}, "centre's_charge_e": {"intrinsic": 0.34, "Bader": 0.58}, "centre's_intrinsic_spin_population": 0.99, "dipole_moment_D": 1.13, "highest_filled_level_eV": -5.79, "orbital_gap_eV": 3.56, "zero_point_energy_kJ_per_mol": 190.6, "entropy_at_298_K_J_per_mol_K": 309, "strongest_harmonic_infrared_bands_[cm⁻¹,km/mol]": [[589, 31], [912, 22], [1459, 19], [3046, 22], [3156, 14]], "atoms_Å": "As 0.000 0.000 0.000; C 1.621 -0.310 -1.063; H 2.457 0.257 -0.650; H 1.878 -1.371 -1.050; H 1.450 0.003 -2.092; C 0.733 -0.680 1.690; H -0.020 -0.608 2.472; H 1.035 -1.723 1.577; H 1.607 -0.094 1.979"}}, {"species": "NH2", "name": "aminyl radical", "formula": "H2N", "smiles": "[NH2]", "spin": "doublet", "⟨S²⟩_in_ωB97M-V": 0.753}], "run_times": ["search over shapes, conformers and spins, with the learned potential OrbMol-v2, 3 runs (3 to 12 atoms): 13 to 60 s each on 4 vCPUs (AMD EPYC, Intel Xeon).", "PBE0-D3(BJ) relaxations and vibrations, in the DFT code, 3 runs (3 to 12 atoms): 11 to 127 s each on 4 vCPUs (AMD EPYC).", "single points in four functionals, with PBE0's charges and bond orders, in the DFT code, 3 runs (3 to 12 atoms): 13 to 78 s each on 4 vCPUs (AMD EPYC).", "CCSD(T) in a triple-zeta basis, and MP2 in a quadruple-zeta one, in the DFT code (12 atoms): 34 s on 16 vCPUs (AMD EPYC).", "CCSD(T) in a triple-zeta basis, and MP2 in a quadruple-zeta one, in the DFT code (9 atoms): 69 s on 8 vCPUs (AMD EPYC).", "CCSD(T) in a triple-zeta basis, and MP2 in a quadruple-zeta one, in the DFT code (3 atoms): 6 s on 4 vCPUs (AMD EPYC).", "PBE0-D3(BJ) single points of the two unrelaxed fragments, in the DFT code (9 atoms): 6 s on 4 vCPUs (AMD EPYC)."]}